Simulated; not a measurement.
{"formula": "Ag2NiVS4", "space_group": "P-42m", "property": "effective masses", "method": {"name": "r²SCAN without spin–orbit coupling or phonons, as the bare bands' conductivity masses, averaged over each edge's carriers at 300 K", "program": "The DFT code and BoltzTraP2 26.3.1", "known_error": "We have no test on magnets or on bands as narrow as its electrons', whose masses depend strongly on the functional, and whose real carriers often hop as small polarons."}, "notes": ["A carrier's mass is the harmonic mean over directions.", "The distance to the next band is the least at one k-point, among the states within 0.1 eV of the edge.", "The moments are held in their order, which a real crystal may have lost at 300 K. Another order, even of nearly the same energy, can halve or double a heavy mass.", "The magnetic cell is 4 times as large as the crystal's primitive cell. That folds the bands, so the next band can be the same one, brought from another wavevector.", "The remaining notes are on the crystal's structure and ground state.", "r²SCAN's large moments can open a gap in a chalcogenide or pnictide of Fe, Co or Ni that is really a metal, as FeSe is, though a real gap may also be over twice as wide.", "r²SCAN can choose the wrong magnetic order, or give one to a crystal that really has none."], "caution": "Some of these results are doubtful; see the notes after them.", "structure": {"cell": {"a": 5.912, "c": 5.423}, "sites": [["Ag", "2e", 0.5, 0, 0], ["Ni", "1b", 0.5, 0.5, 0.5], ["V", "1d", 0.5, 0.5, 0], ["S", "4n", 0.2902, 0.2902, 0.2521]], "relaxed_in": "r²SCAN", "starting_structure": "a calculated one from the Open Quantum Materials Database"}, "values": {"electron_mass_mₑ": 6.6, "electron_masses_by_direction_mₑ": {"in the ab plane": 20, "along c": 2.8}, "electron_density_of_states_mass_mₑ": 14, "effective_density_of_conduction_states_at_300_K_per_cm3": 1.3e+21, "distance_to_the_next_conduction_band_of_its_spin_eV": 0.0, "hole_mass_mₑ": 0.8, "hole_masses_by_direction_mₑ": {"in the ab plane": 0.63, "along c": 1.7}, "hole_density_of_states_mass_mₑ": 0.84, "effective_density_of_valence_states_at_300_K_per_cm3": 1.9e+19, "distance_to_the_next_valence_band_of_its_spin_eV": 0.17}, "ground_state": {"method": "r²SCAN", "program": "dft", "energy_above_hull_meV_per_atom": 26, "magnetic_order": "antiferromagnetic"}, "notes_on_the_results": {"notes": ["The gap of these bands, 0.17 eV, is well under HSE06's, 1.64, but HSE06 can overstate the gaps of such compounds, so either may be the nearer.", "The real crystal may be a metal, without these band edges.", "The remaining notes are on the crystal's structure and ground state.", "In its magnetic order, a distortion shifts atoms by up to 0.05 Å, which is averaged out in the structure that is given."]}, "run_times": {"this_property": ["r²SCAN single point with band energies, 7 runs (32 atoms, 64 k-points, spin-polarised): from 39 s (bands at 16 k-points) to 5.7 min (bands at 160 k-points) on 16 vCPUs (AMD EPYC), summing to 29 min.", "BoltzTraP2, band interpolation and Boltzmann transport (32 atoms, 12 bands, 132 irreducible k-points): 3 s on 4 vCPUs (AMD EPYC).", "Together these used 7.7 vCPU-hours."]}}